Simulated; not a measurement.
{"formula": "Rb5IBr4", "space_group": "Immm", "property": "band gap", "method": {"name": "HSE06, without phonons or spin–orbit coupling, but for the values that name the coupling", "program": "dft"}, "notes": ["The change that spin–orbit coupling makes to the gap is from HSE06 made self-consistent with it."], "values": {"band_gap_eV": 5.01, "gap_type": "direct", "valence_top_at": "Γ", "conduction_bottom_at": "Γ", "least_direct_gap_eV": 5.01, "band_gap_with_spin_orbit_eV": 4.75, "least_direct_gap_with_spin_orbit_eV": 4.75}, "structure": {"cell": {"a": 4.901, "b": 6.959, "c": 24.534}, "sites": [["Rb", "2a", 0, 0, 0], ["Rb", "4i", 0, 0, 0.1981], ["Rb", "4i", 0, 0, 0.3923], ["I", "2d", 0.5, 0, 0.5], ["Br", "4j", 0.5, 0, 0.1005], ["Br", "4j", 0.5, 0, 0.2959]], "relaxed_in": "r²SCAN+rVV10", "starting_structure": "a calculated one from the Alexandria database"}, "ground_state": {"method": "r²SCAN+rVV10", "program": "dft", "energy_above_hull_meV_per_atom": 9, "band_gap_eV": 4.44, "band_gap_with_spin_orbit_eV": 4.2, "magnetic_order": "none"}, "notes_on_the_results": {"on_the_method": {"known_error": "In our tests on ten ionic halides to which it gave 4 to 6 eV, HSE06 was 1.1 to 2.6 eV narrower than the measured band gap."}}, "run_times": {"this_property": ["HSE06 single point with band energies (10 atoms, 15 k-points, bands at 5 k-points): 17 s on 16 vCPUs (Intel Xeon).", "HSE06 single point (10 atoms, 15 k-points): 17 s on 16 vCPUs (Intel Xeon).", "HSE06+SOC single point (10 atoms, 15 k-points): 44 s on 16 vCPUs (Intel Xeon).", "Together these used 21 vCPU-minutes."]}}